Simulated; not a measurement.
{"step": "Si3H8* → SiH3SiH2SiH2* + H*", "face": "HfSi(210)", "about": "Part of a network of reactions for the thermal atomic layer deposition of HfSi on itself. The slab was cut from the crystal at rev-vdW-DF2's lattice (a = 6.878, b = 3.778, c = 5.234 Å), and is 6.0 Å thick, with its lowest 42% of atoms held and Si outermost. In rev-vdW-DF2 it had the lowest surface energy of 39 endings of 9 low-index faces that aren't polar, each in its smallest cell, at chemical potentials midway between those of the film's equilibria with its two neighbouring solids. In rev-vdW-DF2's tests of this slab with Cl, CO and an adatom, a finer k-mesh than the energies' moved an energy of adsorption by up to 0.004 eV (0.2%), a wider cell (where the site was the same) by 0.009 eV (0.5%), and more held layers by 0.07 eV (4.1%), where the percentages are of those energies' mean size.", "method": "Plane-wave PAW DFT in our DFT code. rev-vdW-DF2 made the structures and vibrations, from starts that learned potentials proposed, and r²SCAN+rVV10, optB88-vdW and RPBE are single points on those structures. optB88-vdW is close kin to rev-vdW-DF2, so their agreement shows little, and RPBE has no dispersion, so it binds large fragments too weakly. A star marks what is adsorbed. Each fragment is alone in its cell on a clean face, where a film that grows is crowded and rough. Energies are electronic, with no zero-point energy unless they say so. The slab is Hf24Si24, with its lowest 20 atoms held, in a cell of 1.07 nm² by 22.5 Å, with a dipole correction. Its k-mesh is 2×2 shifted for structures and 3×3 for energies, which are extrapolated from a Gaussian smearing of 0.2 eV. Each energy had a search for lower electronic states. rev-vdW-DF2's also tested for a magnet, and the other methods have spin only where it found one. Wavenumbers are with the slab held still, so by the reduced mass the stretch of a bond to one of its atoms is too low, by up to about half where that atom is much the lighter. Reactants and products are each at their lowest found, and apart, from runs that aren't among those timed here. For a metal complex that any cycle doses, a whole silane, H2, O2, O3 and N2O, that is only among the forms in which it lands from the gas. Free molecules and solids were relaxed in rev-vdW-DF2 too, in cells and meshes of their own, and each method has one cutoff for them and the slab. Atoms count as bonded within 1.22 times the sum of their covalent radii plus 0.1 Å, and hollows of different stacking aren't told apart.", "search": "The learned potential PET-MAD began 18 scans and 40 guesses with the bonds half made, and refined the lowest, which it also tried at 24 other places. Another learned potential climbed from 32 copies of the lowest tops. DFT tried 3 of the lowest paths, and a lower one may exist. Moves between sites and conformers are taken to be faster than the step. One calculator jumped between all these structures, which is the likely cause of any warning on its trajectory's energy.", "known_errors": ["Against 15 barriers of small molecules on Ru, Rh, Ir and NiAl, derived from measurements (three are those of functionals that match molecular beams, one of them RPBE), the mean absolute error was 0.41 eV (46% of the mean size) in rev-vdW-DF2, 0.50 (55%) in r²SCAN+rVV10, 0.35 (39%) in optB88-vdW and 0.16 (18%) in RPBE. On average rev-vdW-DF2 put the 7 from the gas 0.56 eV (77%) too low, the 5 splittings on the surface 0.29 eV (31%) too low and the 3 recombinations 0.28 eV (22%) too high. In rev-vdW-DF2, 29 differences between them of over 0.2 eV (0.87 on average) were 58% off, and 86% had the right sign. So rev-vdW-DF2 missed our pass mark (0.2 eV and 25%, with differences under 50% off and 85% right in sign). RPBE met it. Trends between faces are barely tested. No measured case had a halogen, a precursor or a large ligand, or was on Mo or a silicide.", "A random 162 steps were searched again on PET-MAD alone, about three times as hard and from another seed. In rev-vdW-DF2 its top was over 0.1 eV lower (about 14% of a typical barrier) in 24, and that much higher in 11. Only 10 of the lower ones were converged saddles that lead to the products, and those were at most 0.5 eV lower.", "As a test of the program alone, VASP made r²SCAN+rVV10 single points on the same structures for 1099 steps of smaller fragments without spin. Its barriers differed from our DFT code's by a mean 0.004 eV (0.6% of their mean size), and by at most 0.03."], "outcome": "The top is a saddle that was converged on DFT's forces, with a negative curvature along its mode. DFT relaxations from its two sides gave the structures before and after it. Those could stop at 0.05 eV/Å, so either may be a shelf and no true minimum.", "top_above_the_reactants_eV": {"rev-vdW-DF2": 0.26, "r²SCAN+rVV10": 0.27, "optB88-vdW": 0.25, "RPBE": 0.27, "range": "0.02 eV, 8% of their mean size (0.02 eV without RPBE)"}, "top_above_the_free_molecule_eV": {"rev-vdW-DF2": -2.28, "r²SCAN+rVV10": -2.35, "optB88-vdW": -2.0, "RPBE": -0.72, "range": "1.63 eV, 89% of their mean size (0.35 eV without RPBE)", "signs": "agree"}, "rates": {"about": "By transition-state theory, at kT/h over the highest in free energy of the top and the two sides, with no tunnelling, diffusion or count of equivalent paths. Where two fragments meet, a constant is per site, and is to be multiplied by both coverages. The adsorbate's atoms vibrate harmonically on a rigid slab, with imaginary modes and those under 50 cm⁻¹ raised to that, which understates the entropy of what is loosely bound.", "°C": [200, 300, 400], "forward": {"rev-vdW-DF2_zero_point_change_to_the_top_eV": -0.06, "rev-vdW-DF2_prefactor_over_the_top_at_300_°C_per_s": "9.0e+12", "log10_rate_constant_per_s": {"rev-vdW-DF2": [10.8, 11.2, 11.6], "r²SCAN+rVV10": [10.7, 11.1, 11.5], "optB88-vdW": [10.8, 11.3, 11.6], "RPBE": [10.6, 11.1, 11.5], "range": [0.2, 0.2, 0.1], "range_without_RPBE": [0.1, 0.2, 0.1]}}, "backward": {"rev-vdW-DF2_zero_point_change_to_the_top_eV": -0.06, "rev-vdW-DF2_prefactor_over_the_top_at_300_°C_per_s": "2.0e+13", "log10_rate_constant_per_s": {"rev-vdW-DF2": [8.4, 9.3, 10.0], "r²SCAN+rVV10": [7.9, 8.9, 9.7], "optB88-vdW": [8.2, 9.1, 9.8], "RPBE": [8.1, 9.1, 9.8], "range": [0.5, 0.4, 0.3], "range_without_RPBE": [0.5, 0.4, 0.3]}}, "from_the_gas": {"about": "Of an ideal gas that is trapped at every collision, and then either leaves or takes this step, on 15 sites a nm².", "collisions_per_site_and_s_at_10_Pa": [8400.0, 7600.0, 7000.0], "log10_chance_per_collision": {"rev-vdW-DF2": [0.0, 0.0, 0.0], "r²SCAN+rVV10": [0.0, 0.0, 0.0], "optB88-vdW": [0.0, 0.0, 0.0], "RPBE": [0.0, -0.2, -0.8], "range": [0.0, 0.2, 0.8], "range_without_RPBE": [0.0, 0.0, 0.0]}}}, "in_rev-vdW-DF2": {"apart": {"Si3H8*": "Si to 2 Hf and 1 Si (×2); H to 1 Hf (×4); Si to 2 Hf", "H*": "H to 2 Hf", "SiH3SiH2SiH2*": "Si to 1 Hf and 1 Si; H to 1 Hf (×3); Si to 2 Hf; Si to 2 Hf and 1 Si"}, "along_the_path": {"before": {"eV_against_the_top_on_the_structures_mesh": -0.18, "parting_Si8–H10_Å": 1.76, "bonded": "Si to 2 Hf; H to 1 Hf (×3); Si to 2 Hf and 1 Si (×2)"}, "top": {"eV_against_the_top_on_the_structures_mesh": 0.0, "parting_Si8–H10_Å": 2.6, "bonded": "Si to 2 Hf (×2); H to 1 Hf (×3); Si to 2 Hf and 1 Si"}, "after": {"eV_against_the_top_on_the_structures_mesh": -0.31, "parting_Si8–H10_Å": 3.46, "bonded": "Si to 2 Hf (×2); H to 1 Hf (×2); Si to 2 Hf and 1 Si; H to 2 Hf"}}, "at_the_top": {"bonds_to_the_slab_Å": {"Si1–Hf(s)": [2.79, 2.88], "H4–Hf(s)": [1.99], "Si5–Hf(s)": [2.78, 2.85], "Si8–Si(s)": [2.49], "Si8–Hf(s)": [2.59, 2.87], "H9–Hf(s)": [2.09], "H10–Hf(s)": [1.9]}, "own_bonds_Å": {"Si1–H2": 1.5, "Si1–H3": 1.5, "Si1–H4": 1.64, "Si1–Si5": 2.79, "Si5–H6": 1.51, "Si5–H7": 1.52, "Si5–Si8": 2.73, "Si8–H9": 1.59, "Si8–H11": 1.49}, "bader_charge_e": -1.45, "bader_charges_e": {"Si1": 1.49, "Si5": 0.98, "Si8": 0.97}, "work_function_eV": {"clean": 4.4, "with_it": 4.75}, "d_band_centre_of_the_bonded_atoms_when_clean_eV": 1.42, "largest_move_of_a_slab_atom_Å": 0.21, "wavenumbers_cm-1": "395i 115 130 155 173 205 219 242 254 316 398 403 468 483 489 525 537 604 610 661 798 890 912 1181 1254 1458 1488 1615 1984 2057 2072 2091 2140", "structure_Å": "Si1 0.00 0.00 1.72; H2 0.02 -1.07 2.78; H3 -0.16 1.31 2.45; H4 1.63 0.12 1.61; Si5 -2.78 -0.29 1.59; H6 -2.56 0.54 2.83; H7 -3.13 -1.66 2.12; Si8 -5.49 -0.02 1.51; H9 -6.18 -1.43 1.28; H10 -4.22 2.22 1.10; H11 -5.87 0.20 2.93; Hf(s) -1.28 -0.27 -0.75; Hf(s) 2.01 -0.05 -0.34; Hf(s) -4.21 1.10 -0.44; Hf(s) -6.39 -1.46 -0.80; Si(s) -7.08 1.15 -0.01"}}, "run_times": ["a search for a fragment's poses with the learned potential PET-MAD (59 atoms): 627 s on 16 vCPUs (AMD EPYC).", "a search for a step's saddles with the learned potential PET-MAD (59 atoms): 443 s on 16 vCPUs (AMD EPYC).", "rev-vdW-DF2 search for a saddle and its ends in our DFT code, with the learned potential PET-MAD choosing the steps, 2 runs (59 atoms): 174 to 733 s each on 16 vCPUs (AMD EPYC, Intel Xeon).", "rev-vdW-DF2 relaxation of a slab in our DFT code (48 atoms): 69 s on 16 vCPUs (Intel Xeon).", "rev-vdW-DF2 single point on a slab in our DFT code, with a search for lower electronic states, 3 runs (48 to 59 atoms): 25 to 248 s each on 16 vCPUs (AMD EPYC, Intel Xeon).", "r²SCAN+rVV10 single point on a slab in our DFT code, with a search for lower electronic states, 2 runs (48 to 59 atoms): 86 to 90 s each on 16 vCPUs (AMD EPYC, Intel Xeon).", "optB88-vdW single point on a slab in our DFT code, with a search for lower electronic states, 2 runs (48 to 59 atoms): 39 to 50 s each on 16 vCPUs (AMD EPYC).", "RPBE single point on a slab in our DFT code, with a search for lower electronic states, 2 runs (48 to 59 atoms): 24 to 50 s each on 16 vCPUs (AMD EPYC).", "searches for saddles and their ends with a learned potential, and not DFT (59 atoms): 6 s on one shared H100.", "rev-vdW-DF2 force constants of an adsorbate by finite differences in our DFT code, 2 runs (59 atoms): 429 to 445 s each on 16 vCPUs (Intel Xeon)."]}